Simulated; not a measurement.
{"formula": "Tl2Pt2O7", "space_group": "Fd-3m", "property": "electronic permittivity and Born charges", "method": {"name": "HSE06 perturbation theory, with the ions held, on the structure from r²SCAN", "program": "dft", "known_error": "In our tests of HSE06 on 19 crystals without moments, the electronic permittivity was typically 2% from the measured one, and at worst 35% too low."}, "notes": ["The indices and the reflectance, at normal incidence, hold well below the gap and above the vibrations, and the polarisability is by Clausius and Mossotti's relation.", "Tensors have x along a and y in the plane of a and b, and a Born tensor is that of the atom at its site's listed position, with a row for each direction of the field. An element's sites are numbered in the structure's order.", "The structure's stability wasn't tested in HSE06.", "The values leave out spin–orbit coupling.", "The remaining notes are on the crystal's structure and ground state.", "With spin–orbit coupling a gap in r²SCAN is usually too narrow, so it needn't be nearer the real one than the gap without."], "caution": "Some of these results are doubtful; see the notes after them.", "values": {"electronic_permittivity": 7.27, "refractive_index": 2.7, "principal_refractive_indices": [2.696, 2.696, 2.696], "birefringence": 0.0, "reflectance_below_the_gap": 0.211, "electronic_polarisability_Å3_per_formula_unit": 21.3, "electronic_permittivity_tensor": [[7.27, 0, 0], [0, 7.27, 0], [0, 0, 7.27]], "born_charges_e": [{"site": "Tl", "mean": 3.88, "tensor": [[3.88, -0.02, -0.02], [-0.02, 3.88, -0.02], [-0.02, -0.02, 3.88]]}, {"site": "Pt", "mean": 2.23, "tensor": [[2.23, -0.48, -0.48], [-0.48, 2.23, -0.48], [-0.48, -0.48, 2.23]]}, {"site": "O1", "mean": -2.46}, {"site": "O2", "mean": -1.62, "tensor": [[-0.86, 0, 0], [0, -2.0, -1.01], [0, -1.01, -2.0]]}]}, "structure": {"origin_choice": 2, "cell": {"a": 10.188}, "sites": [["Tl", "16c", 0, 0, 0], ["Pt", "16d", 0.5, 0.5, 0.5], ["O", "8a", 0.125, 0.125, 0.125], ["O", "48f", 0.4153, 0.125, 0.125]], "relaxed_in": "r²SCAN", "starting_structure": "a calculated one from the Materials Project"}, "ground_state": {"method": "r²SCAN", "program": "dft", "energy_above_hull_meV_per_atom": 0, "magnetic_order": "none"}, "notes_on_the_results": {"notes": ["Where the gap without exact exchange is narrow or closed, as it is here, HSE06's electronic permittivity can be far off.", "The remaining notes are on the crystal's structure and ground state.", "In our tests on compounds of Rh, Ir, Pd, Pt or Au with oxygen or a halogen, so narrow a gap in r²SCAN was typically 45 to 65% narrower than HSE06's, which may itself be too wide."]}, "run_times": {"this_property": ["HSE06 single point (22 atoms, 3×3×3 k-mesh): 16 s on 16 vCPUs (AMD EPYC).", "HSE06 DFPT permittivity and Born charges with their ground state (22 atoms, 3×3×3 k-mesh, further k-points of its own for the field's response): 74 s on 16 vCPUs (AMD EPYC).", "Together these used 24 vCPU-minutes."]}}